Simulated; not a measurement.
{"formula": "Yb2AlSbO6", "space_group": "I4/m", "property": "band gap", "method": {"name": "HSE06, without phonons or spin–orbit coupling", "program": "dft", "known_error": "In our tests on two compounds of divalent ytterbium, HSE06's gap without spin–orbit coupling was 0.3 and 0.85 eV narrower than the measured one."}, "notes": ["HSE06 with spin–orbit coupling isn't set up here for magnets.", "Spin–orbit coupling, which is left out, may change this gap.", "The remaining notes are on the crystal's structure and ground state.", "r²SCAN binds trivalent Yb too weakly, by about 0.6 eV for each Yb atom beyond its usual error, and divalent YbCl₂ by 0.4, in our tests against measurement.", "r²SCAN can give a metal moments that are too large, or that the real one lacks, and can choose the wrong order."], "caution": "Some of these results are doubtful; see the notes after them.", "values": {"band_gap_eV": 0.56, "gap_type": "direct", "valence_top_at": "Γ", "conduction_bottom_at": "Γ", "least_direct_gap_eV": 0.56, "band_gap_with_spin_orbit_eV": null}, "structure": {"cell": {"a": 5.388, "c": 7.822}, "sites": [["Yb", "4d", 0, 0.5, 0.25], ["Al", "2a", 0, 0, 0], ["Sb", "2b", 0, 0, 0.5], ["O", "4e", 0, 0, 0.2444], ["O", "8h", 0.1853, 0.3026, 0]], "relaxed_in": "r²SCAN", "starting_structure": "a calculated one from the Alexandria database"}, "ground_state": {"method": "r²SCAN", "program": "dft", "energy_above_hull_meV_per_atom": 263, "band_gap_eV": 0.0, "band_gap_with_spin_orbit_eV": 0.0, "magnetic_order": "ferromagnetic", "kind_of_order_is_decided_in_this_method": false}, "notes_on_the_results": {"notes": ["HSE06 loses the moments that r²SCAN has, so its result is for a state without any.", "The structure was relaxed as a metal's, since r²SCAN leaves it no gap.", "The remaining notes are on the crystal's structure and ground state.", "The magnetic order is undecided, since no order with opposed spins was tried.", "r²SCAN puts ytterbium's filled 4f states too high, which often closes a gap, and then makes its magnetic order unreliable. In that functional the crystal's electrons nearly fill whole bands, so the real one may well be a semiconductor.", "Spin–orbit coupling takes the ground state's density of states at the Fermi level from 0.70 to 1.67 per eV per atom. So large a change may come from a sharp peak, and is then unreliable.", "Its moment on Yb probably comes from its 4f states lying too high, since divalent Yb has none."]}, "run_times": {"this_property": ["HSE06 single point with band energies, 2 runs (10 atoms, 5×5×5 k-mesh, spin-polarised): 2.0 min (bands at 3 k-points) and 3.6 min (bands at 7 k-points) on 16 vCPUs (Intel Xeon)."]}}